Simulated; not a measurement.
{"formula": "BiCu3S3", "space_group": "P2_12_12_1", "property": "relaxed structure and ground state", "method": {"name": "OFR2", "program": "VASP 6.6.1", "in_general": "The crystal is relaxed with density functional theory in VASP, a plane-wave PAW code, using OFR2, a meta-GGA functional that takes the density's Laplacian in place of the orbitals' kinetic energy, with spin. DFT starts from a learned potential's guess (PET-MAD or PET-OMat) where that lies near the starting structure, and from the starting structure too where the guess goes far. A few collinear magnetic orders are tried wherever a moment survives, and the relaxation keeps the starting symmetry unless such an order lowers it. All this is at 0 K, for perfectly ordered crystals, without zero-point energy, spin–orbit coupling, a Hubbard U or long-range dispersion forces. VASP gives the energies, forces and stresses, and our own optimiser moves the atoms and the cell, with the stress corrected for the finite cutoff. In our tests 14 of 17 magnets with up to four atoms gave a result, for 4 to 38 core-hours each, and most larger ones hadn't after three hours on 16 CPUs. Its stress missed its energy's slope by enough to move the volumes of elemental H, Mn and Fe by 4 to 5%, and its forces on Zr were noisy by up to 0.08 eV/Å. Two elements that it doesn't take here converged in it to energies that seem too low by over 0.1 eV per atom, and a compound could do the same.", "caveats": ["Spin–orbit coupling, which is left out, may narrow or close this gap. In our tests on 266 insulators with bismuth, pooled over methods from PBE and r²SCAN to hybrids and G₀W₀, it took 0.45 eV off the gap in the median, and up to 1.7.", "In our tests this functional took one or more elements, which it isn't run on, to energies that seem too low by over 0.1 eV per atom. A compound could do the same."]}, "values": {"volume_Å3_per_atom": 18.48, "density_g_per_cm3": 6.37, "formation_energy_eV_per_atom": -0.245, "band_gap_eV": 0.76, "least_direct_gap_eV": 0.96, "magnetic_order": "none"}, "structure": {"cell": {"a": 6.599, "b": 7.446, "c": 10.528}, "sites": [["Bi", "4a", 0.1248, 0.1768, 0.261], ["Cu", "4a", 0.0254, 0.5501, 0.5448], ["Cu", "4a", 0.0504, 0.1904, 0.5985], ["Cu", "4a", 0.1215, 0.3679, 0.9184], ["S", "4a", 0.0959, 0.8059, 0.4252], ["S", "4a", 0.1097, 0.8229, 0.0674], ["S", "4a", 0.1232, 0.5511, 0.748]], "relaxed_in": "OFR2", "starting_structure": "a measured one from the Crystallography Open Database", "before_relaxation": {"space_group": "P2_12_12_1", "cell": {"a": 6.716, "b": 7.723, "c": 10.395}, "sites": [["Bi", "4a", 0.1286, 0.1972, 0.256], ["Cu", "4a", 0.0263, 0.5573, 0.5356], ["Cu", "4a", 0.0784, 0.1904, 0.6047], ["Cu", "4a", 0.1376, 0.3518, 0.9017], ["S", "4a", 0.0862, 0.8214, 0.4305], ["S", "4a", 0.0922, 0.8177, 0.0633], ["S", "4a", 0.1092, 0.5542, 0.7462]]}}, "measured": ["Measured at an unlisted temperature: a = 6.716 Å, b = 7.723 Å and c = 10.395 Å (Kocman and Nuffield, Acta Crystallographica B, 1973; COD 9007578). The relaxed volume is 4.0% smaller. In the measured cell, the relaxed fractional coordinates put every atom within 0.24 Å of its measured place."], "notes_on_the_results": {"notes": ["Relaxed BiCu₃S₃: space group P2_12_12_1, 28 atoms in the primitive cell, 18.48 Å³ per atom, 6.37 g/cm³", "Neighbours: Bi has 5 S (3 at 2.62, 1 at 3.26 and 1 at 3.33 Å) and 1 Cu at 3.32 Å [3 more S at 3.67 to 3.72 Å]. Cu1 has 4 S (3 at 2.23 to 2.33 and 1 at 3.05 Å) and 3 Cu (1 at 2.59, 1 at 2.74 and 1 at 2.75 Å) [CuS₄, with angles of 87 to 128°]. Cu2 has 4 S (1 at 2.24, 2 at 2.27 and 1 at 3.15 Å) and 2 Cu at 2.66 and 2.74 Å [CuS₃ trigonal plane; 1 more S at 3.41 Å]. Cu3 has 3 S (1 at 2.23, 1 at 2.25 and 1 at 2.27 Å) and 3 Cu (1 at 2.59, 1 at 2.66 and 1 at 2.75 Å). S1 has 4 Cu (3 at 2.23 to 2.33 and 1 at 3.05 Å) and 2 Bi at 2.62 and 3.26 Å. S2 has 3 Cu (1 at 2.25 and 2 at 2.27 Å) and 2 Bi at 2.62 and 3.33 Å. S3 has 4 Cu (3 at 2.23 to 2.25 and 1 at 3.15 Å) and 1 Bi at 2.62 Å.", "DFT ends in this structure from the starting structure. From a learned potential's guess it ends with 20 of the 28 atoms over 0.15 Å from their places here, by up to 0.40 Å for Cu, in a cell that is strained by up to 3%. That is 19 meV higher for all 28 atoms together.", "Formation energy: −0.245 eV per atom, from rhombohedral Bi (space group R-3m), fcc Cu (space group Fm-3m) and orthorhombic S₈ (space group Fddd).", "Magnetism: no moments survive from a start with parallel spins.", "Band gap (OFR2): 0.76 eV, indirect, from a point near k = (0, 0.27, 0) to a point near k = (0.5, 0.13, 0.5). The least direct gap is 0.96 eV, at a point near k = (0, 0.27, 0). Spin–orbit coupling, which is left out, may narrow or close this gap. In our tests on 266 insulators with bismuth, pooled over methods from PBE and r²SCAN to hybrids and G₀W₀, it took 0.45 eV off the gap in the median, and up to 1.7. Here k is in the reciprocal axes of the conventional cell."]}, "run_times": {"this_calculation": ["The learned potential PET-MAD, first guess at the structure, which DFT may not use (28 atoms): 15 s on 4 vCPUs (Intel Xeon).", "VASP, OFR2 single point, 6 runs (28 atoms): from 4.1 min (36 k-points) to 17 min (64 k-points) on 16 vCPUs, summing to 55 min.", "The learned potential PET-OMat, finite-difference Hessian to precondition DFT's relaxation, 5 runs (28 atoms): 10 to 17 s each on 4 vCPUs (AMD EPYC), summing to 69 s.", "VASP, OFR2 relaxation, 5 runs (28 atoms): from 11 min (36 k-points, 3 steps) to 21 min (24 k-points, 5 steps) on 16 vCPUs, summing to 77 min.", "VASP, OFR2 single point with band energies (28 atoms, 36 k-points, bands at 130 k-points): 28 min on 16 vCPUs (AMD EPYC).", "Together these used 43 vCPU-hours."]}}